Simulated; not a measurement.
{"formula": "Cs2Hg3I8", "space_group": "Cm", "property": "relaxed structure and ground state", "method": {"name": "optB88-vdW", "program": "VASP 6.6.1", "in_general": "The crystal is relaxed with density functional theory in VASP, a plane-wave PAW code, using optB88-vdW, a nonlocal van der Waals functional, with spin. DFT starts from a learned potential's guess (PET-MAD or PET-OMat) where that lies near the starting structure, and from the starting structure too where the guess goes far. A few collinear magnetic orders are tried wherever a moment survives, and the relaxation keeps the starting symmetry unless such an order lowers it. All this is at 0 K, for perfectly ordered crystals, without zero-point energy, spin–orbit coupling or a Hubbard U. VASP gives the energies, forces and stresses, and our own optimiser moves the atoms and the cell, with the stress corrected for the finite cutoff.", "caveats": ["Spin–orbit coupling, which is left out, may narrow this gap. In our tests on 207 iodides, pooled over methods from PBE and r²SCAN to hybrids and G₀W₀, it took 0.2 eV off the gap in the median, and up to 0.5."]}, "values": {"volume_Å3_per_atom": 45.21, "density_g_per_cm3": 5.32, "formation_energy_eV_per_atom": -0.698, "band_gap_eV": 1.47, "least_direct_gap_eV": 1.47, "magnetic_order": "none"}, "structure": {"cell": {"a": 7.411, "b": 22.026, "c": 7.694, "beta": 110.65}, "sites": [["Cs", "4b", 0, 0.131, 0], ["Hg", "2a", 0.2234, 0, 0.5531], ["Hg", "4b", 0.3818, 0.1946, 0.6432], ["I", "2a", 0.3201, 0, 0.9336], ["I", "2a", 0.8706, 0, 0.2693], ["I", "4b", 0.0129, 0.3064, 1.0278], ["I", "4b", 0.4598, 0.3102, 0.4964], ["I", "4b", 0.4853, 0.0936, 0.4703]], "relaxed_in": "optB88-vdW", "starting_structure": "a calculated one from the Materials Project", "before_relaxation": {"space_group": "Cm", "cell": {"a": 7.494, "b": 22.362, "c": 7.89, "beta": 109.2}, "sites": [["Cs", "4b", 0, 0.1328, 0], ["Hg", "2a", 0.2146, 0, 0.5385], ["Hg", "4b", 0.3611, 0.1924, 0.6295], ["I", "2a", 0.3013, 0, 0.9017], ["I", "2a", 0.8767, 0, 0.2675], ["I", "4b", 0.0023, 0.3075, 0.9974], ["I", "4b", 0.451, 0.306, 0.4931], ["I", "4b", 0.4538, 0.0957, 0.4472]]}}, "notes_on_the_results": {"notes": ["Relaxed Cs₂Hg₃I₈: space group Cm, 13 atoms in the primitive cell, 45.21 Å³ per atom, 5.32 g/cm³", "Neighbours: Cs has 9 I at 3.87 to 4.57 Å. Hg1 has 4 I (1 at 2.75, 1 at 2.76 and 2 at 3.05 Å) [HgI₄, with angles of 85, 106, 109 and 131°]. Hg2 has 4 I at 2.77 to 2.93 Å [HgI₄ tetrahedron, angles 102 to 116°]. I1 and I2 have 1 Hg at 2.75 to 2.76 Å and 2 Cs at 3.87 to 3.88 Å. I3 has 1 Hg at 2.77 Å and 3 Cs (1 at 3.87, 1 at 3.94 and 1 at 3.98 Å). I4 and I5 have 2 Hg at 2.83 to 3.05 Å (98 to 99° apart) and 2 Cs at 4.00 to 4.57 Å.", "Formation energy: −0.698 eV per atom, from bcc Cs (space group Im-3m), β-Hg (space group I4/mmm; optB88-vdW puts this form 26 meV per atom lower than α-Hg) and solid I₂ (space group Cmce).", "Magnetism: no moments survive from a start with parallel spins.", "Band gap (optB88-vdW): 1.47 eV, direct, at Γ. Spin–orbit coupling, which is left out, may narrow this gap. In our tests on 207 iodides, pooled over methods from PBE and r²SCAN to hybrids and G₀W₀, it took 0.2 eV off the gap in the median, and up to 0.5."]}, "run_times": {"this_calculation": ["VASP, optB88-vdW single point (13 atoms, 12 k-points, spin-polarised, light settings): 65 s on 16 vCPUs (AMD EPYC).", "The learned potential PET-OMat, finite-difference Hessian to precondition DFT's relaxation, 2 runs (13 atoms): 10 to 11 s each on 4 vCPUs (AMD EPYC).", "VASP, optB88-vdW relaxation, 2 runs (13 atoms): 5.5 min (40 k-points, 3 steps) and 5.9 min (12 k-points, 7 steps) on 16 vCPUs (AMD EPYC).", "VASP, optB88-vdW single point with band energies (13 atoms, 15 k-points, bands at 64 k-points): 4.3 min on 16 vCPUs (Intel Xeon).", "Together these used 4.5 vCPU-hours."]}}